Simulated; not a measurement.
{"formula": "TaW2Cr", "space_group": "F-43m", "property": "relaxed structure and formation energy", "method": {"name": "r²SCAN", "program": "dft", "known_error": "On alloys and other crystals with few anions or none in our tests, it missed measured formation enthalpies by 0.05 eV per atom and volumes by 1.5% on average. Its competing phases and elements may have used any of our builds. Put on one zero, their energies agreed within 0.13 meV per atom in nine of ten, but about one magnetic run in fifty ended in another state."}, "notes": ["A learned potential took the relaxation's first steps, and DFT finished it. No distortion of lower symmetry was looked for, except any that an order of spins or orbitals brings, so the crystal may be unstable against one.", "The values with spin–orbit coupling rest on a further run, with no atom moved. All the others leave it out.", "The hull is built from a list of measured and predicted phases of these elements, in the same method. Most of those were relaxed by a learned potential and then loosely by DFT, which in a few left the potential's cell as it was.", "In our tests the cohesive energies of 22 transition metals missed by 0.4 eV per atom on average, and a compound carries its elements' errors in proportion.", "The states at the Fermi level are averaged over about 0.1 eV.", "A label such as W1 counts that element's sites, in the structure's order.", "The formation energy is relative to bcc Ta, bcc W and antiferromagnetic bcc Cr.", "Our list of phases has no other structure of this formula, so none was compared.", "r²SCAN puts the magnetic metals Cr, Fe and Co too low in energy beside many of their compounds, so one that has been made can seem unstable, most of all where that element is among its competing phases. In our tests, the formation energies of CoSb, Co₂P, Zr₂Co, HfCo₂, FeGe, FeSi and Cr₃Si lay about 0.1 to 0.2 eV per atom above measured ones, but those of Pt's alloys with Cr or Fe (CrPt₃, FePt, FePt₃ and Fe₃Pt) lay about as far below."], "values": {"formation_energy_eV_per_atom": 0.047, "energy_above_hull_meV_per_atom": 136, "cohesive_energy_eV_per_atom": 6.8, "band_gap_eV": 0.0, "states_at_fermi_level_per_eV_per_atom": 0.5, "unenhanced_sommerfeld_coefficient_mJ_per_K2_per_mol_of_atoms": 1.17, "density_g_per_cm3": 16.29, "volume_Å3_per_atom": 15.3, "magnetic_order": "none", "formation_energy_with_spin_orbit_eV_per_atom": 0.051, "band_gap_with_spin_orbit_eV": 0.0, "states_at_fermi_level_with_spin_orbit_per_eV_per_atom": 0.49, "dimensions_of_bonding": 3, "is_polar": false, "nearest_neighbours_Å": {"Ta–Cr": 2.71, "Ta–W": 2.71, "W–W": 2.71}, "neighbours": {"Ta": "10 W (4 at 2.71 and 6 at 3.13 Å) and 4 Cr at 2.71 Å", "W1": "4 W at 2.71 Å, 4 Cr at 2.71 Å and 6 Ta at 3.13 Å", "W2": "4 W at 2.71 Å, 4 Ta at 2.71 Å and 6 Cr at 3.13 Å", "Cr": "4 Ta at 2.71 Å and 10 W (4 at 2.71 and 6 at 3.13 Å)"}, "lowest_mixture_of_other_formulas": [{"formula": "TaW2", "space_group": "I4/mmm", "share_of_atoms": 0.75, "formation_energy_eV_per_atom": -0.119, "structure_is_from": "OQMD"}, {"formula": "Cr", "share_of_atoms": 0.25}], "energy_above_that_mixture_meV_per_atom": 136}, "structure": {"cell": {"a": 6.256}, "sites": [["Ta", "4a", 0, 0, 0], ["W", "4b", 0.5, 0.5, 0.5], ["W", "4c", 0.25, 0.25, 0.25], ["Cr", "4d", 0.75, 0.75, 0.75]], "relaxed_in": "r²SCAN", "before_relaxation": {"source": "a calculated one from the Open Quantum Materials Database", "space_group": "F-43m", "cell": {"a": 6.279}, "sites": [["Ta", "4a", 0, 0, 0], ["W", "4b", 0.5, 0.5, 0.5], ["W", "4c", 0.25, 0.25, 0.25], ["Cr", "4d", 0.75, 0.75, 0.75]]}}, "notes_on_the_results": {"notes": ["No lower state came from starting with parallel or opposed spins."]}, "run_times": {"relaxation_and_ground_state": ["The learned potential PET-OMat, first guess at the structure, which DFT may not use (4 atoms): 6 s on 4 vCPUs (AMD EPYC).", "r²SCAN single point, 10 runs: from 5 s (4 atoms, 8×8×8 k-mesh, light settings) to 65 s (16 atoms, 128 k-points, spin-polarised, light settings) on 4 vCPUs (Intel Xeon), summing to 4.5 min.", "r²SCAN relaxation, 4 runs (4 atoms): from 12 s (9×9×9 k-mesh, 4 steps) to 46 s (8×8×8 k-mesh, spin-polarised, 9 steps) on 4 vCPUs (Intel Xeon), summing to 1.8 min.", "r²SCAN relaxation, 4 runs (8 atoms, 256 k-points, spin-polarised): from 11 s (6 steps) to 32 s (7 steps) on 16 vCPUs (Intel Xeon), summing to 91 s.", "r²SCAN single point (4 atoms, 8×8×8 k-mesh, spin-polarised, light settings): 17 s on 4 vCPUs (Intel Xeon).", "r²SCAN single point with band energies (4 atoms, 9×9×9 k-mesh, bands at 132 k-points): 12 s on 4 vCPUs (Intel Xeon).", "r²SCAN single point with density of states (4 atoms, 13×13×13 k-mesh): 19 s on 4 vCPUs (Intel Xeon).", "r²SCAN+SOC single point with density of states (4 atoms, 13×13×13 k-mesh): 12 s on 16 vCPUs (Intel Xeon).", "Together these used 56 vCPU-minutes."]}}